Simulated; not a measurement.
{"formula": "BaCuSF", "space_group": "P4/nmm", "property": "the band gap as a Kohn–Sham gap plus an explicit derivative discontinuity", "method": {"name": "the GLLB-SC potential, starting from the crystal as relaxed in r²SCAN", "program": "GPAW 26.7.0", "run_in": "GLLB-SC", "in_general": "Kuisma and colleagues' potential (2010) models exact exchange, and jumps when an electron is added. It runs self-consistently on the ground state's structure, in any antiferromagnetic order, without spin–orbit coupling. Against measured gaps (Tran and Blaha's list, 2017), at measured cells, ours err by 0.35 eV without bias for 29 common s–p semiconductors. They average 0.8 eV too high for 19 wide-gap insulators, and 0.9 too low for four copper(I) compounds. GPAW gives the levels and the discontinuity, and our own scripts find the band edges. Any check in JDFTx uses pseudopotentials from an atomic solver of our own, since it can't read GPAW's files."}, "structure": {"origin_choice": 2, "cell": {"a": 4.092, "c": 9.071}, "sites": [["Ba", "2c", 0.25, 0.25, 0.3209], ["Cu", "2a", 0.75, 0.25, 0], ["S", "2c", 0.25, 0.25, 0.8568], ["F", "2b", 0.75, 0.25, 0.5]], "relaxed_in": "r²SCAN", "starting_structure": "a calculated one from the Materials Project"}, "values": {"band_gap_in_GLLB-SC_in_eV": 3.22, "excess_of_the_least_direct_gap_over_the_band_gap_in_GLLB-SC_in_eV": 0}, "notes_on_the_results": {"notes": ["Band gap in GLLB-SC, by GPAW, on the structure that r²SCAN gave: 3.22 eV, direct, at Γ.", "The Kohn–Sham levels lie 2.29 eV apart, and the derivative discontinuity raises the empty ones by 0.93 eV.", "Band gap in r²SCAN itself, by our DFT code in the ground state: 1.86 eV, direct, at Γ."]}, "run_times": {"this_calculation": ["GPAW, GLLB-SC ground state and band-edge search (8 atoms, 64 k-points): 1.7 min on 16 vCPUs (AMD EPYC)."]}}